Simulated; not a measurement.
{"formula": "Ba3(PO4)2", "space_group": "R-3m", "property": "electric field gradients and quadrupole couplings", "method": {"name": "r²SCAN", "program": "dft", "known_error": "In our tests on 74 crystals, 83 quadrupole couplings of various elements lay typically 10% from the measured ones, and within 25% four times in five, though small ones can be far off."}, "notes": ["The gradients are for atoms at rest. Vzz is the tensor's principal value of largest size. A coupling is the size of eQVzz/h, for the isotope's tabulated quadrupole moment Q (Stone, IAEA, INDC(NDS)-0833, 2021). A site's number counts its element's sites in the structure's order.", "The remaining notes are on the crystal's structure and ground state.", "The gap in r²SCAN is typically 20 to 30% too narrow, by our tests."], "structure": {"cell": {"a": 5.612, "c": 21.065}, "sites": [["Ba", "3a", 0, 0, 0], ["Ba", "6c", 0, 0, 0.2088], ["P", "6c", 0, 0, 0.4075], ["O", "6c", 0, 0, 0.3345], ["O", "18h", 0.1501, 0.8499, 0.5674]], "relaxed_in": "r²SCAN", "starting_structure": "a measured one from the Crystallography Open Database"}, "values": {"sites": {"Ba1": {"Vzz_1e21_V_per_m2": -15.7, "asymmetry": 0.0, "isotope": "137Ba", "quadrupole_coupling_size_MHz": 89.6, "highest_NQR_line_MHz": 44.8}, "Ba2": {"Vzz_1e21_V_per_m2": -1.28, "asymmetry": 0.0, "isotope": "137Ba", "quadrupole_coupling_size_MHz": 7.28, "highest_NQR_line_MHz": 3.64}, "P": {"Vzz_1e21_V_per_m2": -0.9, "asymmetry": 0.0}, "O1": {"Vzz_1e21_V_per_m2": 8.03, "asymmetry": 0.0, "Vzz_axis": "along c (towards a neighbouring P)", "isotope": "17O", "quadrupole_coupling_size_MHz": 4.97, "highest_NQR_line_MHz": 1.49}, "O2": {"Vzz_1e21_V_per_m2": 7.93, "asymmetry": 0.32, "Vzz_axis": "towards a neighbouring P", "isotope": "17O", "quadrupole_coupling_size_MHz": 4.91, "highest_NQR_line_MHz": 1.44}}}, "ground_state": {"method": "r²SCAN", "program": "dft", "energy_above_hull_meV_per_atom": 0, "magnetic_order": "none"}, "notes_on_the_results": {"notes": ["By Löwdin's projections, O1's p orbital along the axis of Vzz holds 1.55 electrons, and the two across it 1.77 each on average; O2's p orbital along the axis of Vzz holds 1.55 electrons, and the two across it 1.76 each on average. These counts move charge from anions to cations, so they compare only between sites with like neighbours, and to about 0.03 electron. They can explain a change of tens of percent in a gradient, but no smaller one."]}, "run_times": {"this_property": ["r²SCAN single point with electric field gradients (13 atoms, 196 k-points): 15 s on 4 vCPUs (AMD EPYC).", "r²SCAN single point (13 atoms, 196 k-points): 5 s on 4 vCPUs (AMD EPYC).", "Together these used 80 vCPU-seconds."]}}